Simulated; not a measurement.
{"formula": "Pr5Si2O8(SeO3)3F", "space_group": "P-1", "property": "Bader charges", "method": {"name": "r²SCAN, with Bader's analysis of the density", "program": "our DFT code", "known_error": "In our tests on ten compounds of lanthanides with 4f in the core, our DFT code's charge on the lanthanide was 0.03 to 0.08 e higher than VASP's, and no other element's differed by more."}, "notes": ["Sites are numbered by element in the order of the structure's list, and are given only where an element's atoms differ by 0.05 e or more.", "A Bader charge is not an oxidation state: in a salt it's usually smaller, and in an alloy it also counts how the atoms share the space.", "Our own script averages the atoms' charges, and gives any maximum of the density on a bond between two like atoms of a non-metal or metalloid to those atoms.", "The remaining notes are on the crystal's structure and ground state.", "Pr is calculated as trivalent, with its 4f electrons held in the core, so their moment and levels are left out. Its PAW file is pslibrary's, regenerated with an added f projector that was set by agreement with VASP.", "Pr's filled 4f level can really lie above the anions' bands, and narrow the gap greatly.", "The gap in r²SCAN is usually too narrow, unless a real 4f level lies inside it."], "values": {"mean_charges_e": {"Pr": 2.33, "Si": 3.3, "Se": 2.07, "O": -1.39, "F": -0.82}, "charges_of_unlike_sites_e": {"Pr1": 2.33, "Pr2": 2.35, "Pr3": 2.32, "Pr4": 2.35, "Pr5": 2.3, "Se1": 2.1, "Se2": 2.06, "Se3": 2.04, "O1": -1.59, "O2": -1.22, "O3": -1.58, "O4": -1.59, "O5": -1.21, "O6": -1.24, "O7": -1.19, "O8": -1.59, "O9": -1.23, "O10": -1.23, "O11": -1.58, "O12": -1.22, "O13": -1.59, "O14": -1.59, "O15": -1.21, "O16": -1.2, "O17": -1.58}, "mean_basin_volumes_Å3": {"Pr": 16.7, "Si": 2.8, "Se": 15.8, "O": 14.4, "F": 12.4}}, "structure": {"cell": {"a": 7.059, "b": 9.865, "c": 12.927, "alpha": 70.55, "beta": 76.87, "gamma": 69.47}, "sites": [["Pr", "2i", 0.0951, 0.1365, 0.3961], ["Pr", "2i", 0.298, 0.9738, 0.7365], ["Pr", "2i", 0.2983, 0.4185, 0.6228], ["Pr", "2i", 0.3107, 0.9197, 0.1441], ["Pr", "2i", 0.3524, 0.4701, 0.2605], ["Si", "2i", 0.1183, 0.7229, 0.3832], ["Si", "2i", 0.4779, 0.7941, 0.5287], ["Se", "2i", 0.0836, 0.6273, 0.8386], ["Se", "2i", 0.0869, 0.226, 0.8924], ["Se", "2i", 0.464, 0.2932, 0.0264], ["O", "2i", 0.0214, 0.9053, 0.3448], ["O", "2i", 0.0227, 0.0852, 0.8733], ["O", "2i", 0.0296, 0.6277, 0.3326], ["O", "2i", 0.0896, 0.6615, 0.5178], ["O", "2i", 0.0944, 0.8019, 0.7617], ["O", "2i", 0.0961, 0.3772, 0.2289], ["O", "2i", 0.143, 0.1614, 0.0221], ["O", "2i", 0.2456, 0.905, 0.526], ["O", "2i", 0.293, 0.5151, 0.78], ["O", "2i", 0.3224, 0.1947, 0.8112], ["O", "2i", 0.3542, 0.6904, 0.3185], ["O", "2i", 0.3626, 0.6732, 0.0881], ["O", "2i", 0.3778, 0.1703, 0.587], ["O", "2i", 0.4284, 0.1968, 0.3692], ["O", "2i", 0.4388, 0.692, 0.8711], ["O", "2i", 0.4537, 0.8987, 0.9499], ["O", "2i", 0.4916, 0.3879, 0.4418], ["F", "2i", 0.3468, 0.0482, 0.2565]], "relaxed_in": "r²SCAN", "starting_structure": "a calculated one from the Materials Project"}, "ground_state": {"method": "r²SCAN", "program": "our DFT code", "energy_above_hull_meV_per_atom": 0, "magnetic_order_without_4f_moments": "none"}, "run_times": {"this_property": ["Our DFT code, r²SCAN single point with Bader charges (56 atoms, 60 k-points): 86 s on 16 vCPUs (AMD EPYC)."]}}